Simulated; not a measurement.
{"formula": "CuHgInTe3", "space_group": "Cm", "property": "Seebeck coefficient against doping and temperature", "of": {"carriers": "holes"}, "method": {"name": "Boltzmann equation at a constant relaxation time, on HSE06's bands with spin–orbit coupling, as our own script fitted them to its levels and r²SCAN's", "program": "The DFT code and BoltzTraP2 26.3.1", "known_error": "In our tests on five undoped semimetals at 300 K, it had the wrong sign in two, and missed the measured coefficients by 8 to 79 μV/K, while it gave another, Fe₂VAl, a false gap of about 1 eV. In later tests with the DFT code on ScAs and WSi₂, whose bands overlap by over 1 eV, it had the right signs, and missed their small coefficients by up to 7 μV/K. In our tests on 16 doped crystals with gaps under 1 eV in r²SCAN, it missed 66 measured coefficients by 20 μV/K in the median, and nine in ten by under 70."}, "notes": ["BoltzTraP2 interpolated the bands from 407 k-points that symmetry leaves distinct, and misses further points near the edges by about 3 meV.", "The undoped values hang on the gap, and the coefficient above all on the assumption that electrons and holes have the same relaxation time. At 300 K they hold only for a perfect crystal, since a real one's defects can outnumber so few carriers.", "Each mass is that of one parabolic band with as many holes and the same conductivity or Seebeck coefficient. Those are of the holes alone, and count the undoped crystal's own among them.", "The values without an axis are for grains of all orientations side by side. In so low a symmetry the axes are the conductivity's principal ones, which are found anew at each doping and temperature.", "While one sign of carrier conducts, the coefficient depends on how the relaxation time changes with energy, and not on its length. The second set of values has scattering in proportion to the density of states, which in doped crystals missed measurements by more, nearly always falling short, and sometimes had the wrong sign.", "Doping only moves the Fermi level in the static crystal's bands, which is crude at 10²¹ per cm³. Phonon drag and polarons are left out, and whether the crystal can be so doped or so heated isn't calculated.", "The remaining notes are on the crystal's structure and ground state.", "r²SCAN+rVV10 puts Cu's and Ag's filled d levels too high, so such a compound's gap is typically 0.6 to 1.1 eV too narrow, and can close."], "caution": "Some of these results are doubtful; see the notes after them.", "values": {"net_doping_per_cm3": [1e+18, 1e+19, 1e+20, 1e+21], "seebeck_coefficient_microvolt_per_K": {"300 K": [389, 209, 86, 31], "600 K": [344, 318, 156, 58], "900 K": [-69, 327, 209, 83]}, "seebeck_coefficient_with_scattering_by_density_of_states_microvolt_per_K": {"300 K": [287, 126, 40, 13], "600 K": [-309, 172, 85, 22], "900 K": [-210, -188, 106, 32]}, "seebeck_coefficient_by_axis_microvolt_per_K": {"best conducting": {"300 K": [374, 194, 79, 34], "600 K": [377, 306, 151, 60], "900 K": [-83, 337, 209, 83]}, "second": {"300 K": [398, 217, 90, 30], "600 K": [338, 324, 158, 59], "900 K": [-13, 325, 209, 84]}, "third": {"300 K": [418, 235, 93, 26], "600 K": [295, 334, 160, 52], "900 K": [-117, 310, 209, 79]}}, "conductivity_over_relaxation_time_1e18_per_ohm_m_s": {"300 K": [0.077, 0.71, 5.7, 44], "600 K": [0.077, 0.61, 5.5, 43], "900 K": [0.34, 0.6, 5.2, 42]}, "conductivity_over_relaxation_time_by_axis_1e18_per_ohm_m_s": {"best conducting": {"300 K": [0.12, 1.1, 7.1, 59], "600 K": [0.099, 0.82, 6.9, 57], "900 K": [0.36, 0.76, 6.5, 55]}, "second": {"300 K": [0.071, 0.68, 5.8, 43], "600 K": [0.077, 0.61, 5.7, 43], "900 K": [0.35, 0.61, 5.3, 42]}, "third": {"300 K": [0.041, 0.41, 4.2, 29], "600 K": [0.054, 0.41, 4.0, 29], "900 K": [0.31, 0.44, 3.8, 28]}}, "undoped_seebeck_coefficient_microvolt_per_K": {"300 K": -439, "600 K": -223, "900 K": -152}, "undoped_seebeck_coefficient_with_scattering_by_density_of_states_microvolt_per_K": {"300 K": -569, "600 K": -275, "900 K": -182}, "undoped_seebeck_coefficient_by_axis_microvolt_per_K": {"best conducting": {"300 K": -465, "600 K": -234, "900 K": -163}, "second": {"300 K": -341, "600 K": -176, "900 K": -116}, "third": {"300 K": -518, "600 K": -259, "900 K": -179}}, "undoped_conductivity_over_relaxation_time_1e18_per_ohm_m_s": {"300 K": 0.0011, "600 K": 0.082, "900 K": 0.42}, "undoped_conductivity_over_relaxation_time_by_axis_1e18_per_ohm_m_s": {"best conducting": {"300 K": 0.0012, "600 K": 0.088, "900 K": 0.45}, "second": {"300 K": 0.0011, "600 K": 0.082, "900 K": 0.42}, "third": {"300 K": 0.00099, "600 K": 0.077, "900 K": 0.4}}, "undoped_carriers_of_each_sign_per_cm3": {"300 K": 1800000000000000.0, "600 K": 1.7e+17, "900 K": 1.1e+18}, "fermi_level_below_the_valence_band_top_eV": {"300 K": [-0.05, 0.02, 0.14, 0.45], "600 K": [-0.16, -0.04, 0.11, 0.44], "900 K": [-0.27, -0.13, 0.07, 0.42]}, "conductivity_mass_in_electron_masses": {"300 K": [0.37, 0.4, 0.49, 0.65], "600 K": [0.45, 0.46, 0.51, 0.65], "900 K": [0.51, 0.51, 0.54, 0.67]}, "seebeck_mass_in_electron_masses": {"300 K": [0.44, 0.48, 0.65, 1.0], "600 K": [0.58, 0.6, 0.69, 0.98], "900 K": [0.68, 0.69, 0.75, 0.97]}, "highest_power_factor_over_relaxation_time_1e10_W_per_m_K2_s": {"300 K": 4.4, "600 K": 15, "900 K": 30}, "doping_at_that_power_factor_per_cm3": {"300 K": 2e+20, "600 K": 7e+20, "900 K": 6e+20}, "seebeck_coefficient_at_that_power_factor_microvolt_per_K": {"300 K": 72, "600 K": 67, "900 K": 103}, "with_a_coefficient_of_at_least_100_microvolt_per_K": {"highest_power_factor_over_relaxation_time_1e10_W_per_m_K2_s": {"300 K": 4.1, "600 K": 15}, "doping_at_that_power_factor_per_cm3": {"300 K": 7e+19, "600 K": 3e+20}, "seebeck_coefficient_at_that_power_factor_microvolt_per_K": {"300 K": 100, "600 K": 101}}, "gap_of_these_bands_eV": 0.34}, "structure": {"cell": {"a": 14.804, "b": 4.451, "c": 6.318, "beta": 115.28}, "sites": [["Cu", "2a", 0, 0, 0], ["Hg", "2a", 0.3403, 0, 0.3237], ["In", "2a", 0.6626, 0, 0.6389], ["Te", "2a", 0.1544, 0, 0.9096], ["Te", "2a", 0.5006, 0, 0.2007], ["Te", "2a", 0.845, 0, 0.605]], "relaxed_in": "r²SCAN+rVV10", "starting_structure": "a calculated one, made by putting other elements into a structure from the Materials Project or the Crystallography Open Database and relaxing it with the learned potential PET-OMat"}, "ground_state": {"method": "r²SCAN+rVV10", "program": "dft", "energy_above_hull_meV_per_atom": 4, "magnetic_order": "none"}, "notes_on_the_results": {"notes": ["The bands are r²SCAN's, corrected by a fit to HSE06's own levels at 54 k-points. Near the edges the fit misses a point that is left out of it by about 12 meV, on average.", "The bands have a gap of 0.34 eV, against a gap of 0.01 eV in r²SCAN with spin–orbit coupling. HSE06 was made self-consistent on a thin k-mesh, which can widen a narrow gap by about 0.05 eV.", "Within 0.3 eV of their top, the valence bands have maxima at Γ (one valley) and at Γ (one valley, 0.06 eV lower).", "If the real crystal has a gap, even HSE06 may leave it too narrow or closed, since the structure was relaxed without one, which can move the bonds that set it.", "The undoped crystal's own electrons and holes change the coefficient by 10 μV/K or more up to 10¹⁸ per cm³ at 600 K and up to 10¹⁹ at 900 K, and the second set's often at heavier doping and lower temperature too. Those values, of which some even have their sign reversed, hang on the gap, and on giving electrons and holes the same relaxation time.", "The highest power factor is sought among the dopings of 10¹⁷ to 10²¹ per cm³ that give the coefficient the carriers' own sign, and leave the Fermi level within 0.5 eV of the gap. At 300 and 600 K its coefficient is under 100 μV/K in size, so the carriers' own conduction of heat would leave a poor thermoelectric."]}, "run_times": {"this_property": ["r²SCAN single point, 2 runs (6 atoms): 8 s (48 k-points) and 58 s (480 k-points) on 4 vCPUs (Intel Xeon).", "r²SCAN single point with band energies, 4 runs (6 atoms, 243 k-points): from 16 s (bands at 15 k-points) to 75 s (bands at 1,074 k-points) on 4 vCPUs, summing to 2.4 min.", "r²SCAN+SOC single point with band energies, 7 runs (6 atoms, 243 k-points): from 31 s (bands at 56 k-points) to 50 s (bands at 77 k-points) on 16 vCPUs (AMD EPYC), summing to 4.4 min.", "Gaussian-process model of a hybrid's correction to the bands, 4 runs: 1 to 2 s each on 4 vCPUs (AMD EPYC), summing to 7 s.", "HSE06+SOC single point with band energies, 3 runs (6 atoms, 30 k-points, light settings): from 2.4 min to 3.0 min (both of those: bands at 12 k-points) on 16 vCPUs (AMD EPYC), summing to 8.2 min.", "BoltzTraP2, band interpolation and Boltzmann transport (6 atoms, 8 bands, 407 irreducible k-points): 18 s on 4 vCPUs (AMD EPYC).", "BoltzTraP2, band interpolation and search for valleys (6 atoms, 8 bands, 407 irreducible k-points): 16 s on 4 vCPUs (AMD EPYC).", "Together these used 3.6 vCPU-hours."]}}